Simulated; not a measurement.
{"formula": "LiNiPaSe3", "space_group": "P2_1/m", "property": "refractive index and optical absorption", "method": {"name": "r²SCAN by independent particles, moved to HSE06's gap, without excitons, local fields, phonons or spin–orbit coupling", "program": "dft", "known_error": "In our tests on 54 crystals with direct gaps over 1.2 eV, it missed the refractive index measured below the gap by 3% on average, while Abbe numbers were about a quarter too high, and absorption near the edge was often only half the measured."}, "notes": ["If p, d or f levels of Pa form a band edge, spin–orbit coupling mixes them, which can brighten a weak or forbidden transition, though not one that parity forbids. r²SCAN misplaces the f levels of Pa, so the transitions from or to them are unreliable.", "The onsets share the error of HSE06's gap. In our three tests on gaps that end in an empty f level, HSE06 without spin–orbit coupling lay 0 to 1.1 eV above the measured optical gap.", "The remaining notes are on the crystal's structure and ground state.", "Few compounds of Pa have been made, so a missing competing phase is likelier than usual.", "With spin–orbit coupling a gap in r²SCAN is usually too narrow, so it needn't be nearer the real one than the gap without."], "caution": "The crystal's structure or ground state is in some doubt; see the notes after the results.", "values": {"refractive_index_at_long_wavelengths": 3.65, "electronic_permittivity": 13.3, "refractive_index_at_589_nm": 3.53, "refractive_index_at_589_nm_by_polarisation": {"along b": 3.34, "at 38° from a": 2.86, "at 30° from c": 4.35}, "birefringence_at_long_wavelengths": 0.726, "birefringence_at_589_nm": 1.493, "abbe_number": null, "onset_of_direct_absorption_at_1_per_μm_eV": 0.87, "onset_above_band_gap_eV": 0.05, "onset_of_direct_absorption_at_10_per_μm_eV": 0.99, "direct_absorption_at_589_nm_per_μm": 40, "efficiency_of_an_ideal_solar_cell_0.5_μm_thick_by_direct_absorption_percent": 26.0}, "structure": {"cell": {"a": 7.532, "b": 3.835, "c": 8.784, "beta": 97.88}, "sites": [["Li", "2e", 0.1479, 0.25, 0.1494], ["Ni", "2e", 0.5718, 0.25, 0.5779], ["Pa", "2e", 0.6719, 0.25, 0.2751], ["Se", "2e", 0.1017, 0.25, 0.841], ["Se", "2e", 0.2483, 0.25, 0.4745], ["Se", "2e", 0.5858, 0.25, 0.8495]], "relaxed_in": "r²SCAN", "starting_structure": "a calculated one from the Alexandria database"}, "ground_state": {"method": "r²SCAN", "program": "dft", "energy_above_hull_meV_per_atom": 28, "magnetic_order": "none"}, "notes_on_the_results": {"notes": ["Every transition is moved up by 0.39 eV, which makes the least direct gap 0.87 eV, as in HSE06. The band gap in HSE06 is 0.83 eV, and without phonons nothing is absorbed between the two.", "The transition across r²SCAN's least direct gap, at Γ, is weak: its Kane energy 2|p|²/m is 0.17 eV, as a mean over polarisations. That is summed over the 2 transitions within about 0.03 eV of the lowest. The first transition at that point whose mean Kane energy is 1 eV or more lies 1.14 eV higher.", "The polarisations' onsets lie close together: their spread, from where one reaches 1 per μm to where all do, is 0.05 eV.", "Up to 8 eV, the mean ε₂, smoothed by 0.1 eV, has peaks of 9.5 at 1.3 eV and 12 at 2.1 eV.", "Light of 589 nm lies above the direct gap, so the index there is the real part of a complex one, which we haven't tested and which can change fast with the wavelength. The mean index doesn't rise from 656 nm to 486, where it is 3.72 and 2.94, so it has no Abbe number.", "Sunlight (AM1.5G) offers 53.0 mA/cm² above the band gap of 0.83 eV, of which a film 500 nm thick on a mirror, with no reflection at its front, absorbs 52.1. With only the radiative loss of a perfect absorber with that gap, a film's efficiency would be 26.0%.", "The remaining notes are on the crystal's structure and ground state.", "In r²SCAN, a gap as narrow as this crystal's is often half the real one, or less."]}, "run_times": {"this_property": ["HSE06 single point with band energies (12 atoms, 72 k-points, bands at 7 k-points): 4.4 min on 16 vCPUs (AMD EPYC).", "HSE06 single point (12 atoms, 72 k-points): 2.9 min on 16 vCPUs (Intel Xeon).", "r²SCAN single point with independent-particle optics (12 atoms, 140 k-points, 70-point k-mesh for the optics, 165 bands, k·p interpolation between the k-points): 2.8 min on 4 vCPUs (Intel Xeon).", "r²SCAN single point with independent-particle optics (12 atoms, 140 k-points, 1 k-point for the optics, 50 empty bands): 85 s on 4 vCPUs (Intel Xeon).", "Together these used 2.2 vCPU-hours."]}}